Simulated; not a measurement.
{"formula": "BaAgSeBr", "space_group": "R-3m", "property": "effective masses", "method": {"name": "r²SCAN+rVV10 without spin–orbit coupling or phonons, as the bare bands' conductivity masses, averaged over each edge's carriers at 300 K", "program": "The DFT code and BoltzTraP2 26.3.1", "known_error": "In our tests against HSE06 with spin–orbit coupling, r²SCAN's mean masses were 8% off for the electrons of 12 semiconductors and 13% off for the holes of nine, which were mostly too light."}, "notes": ["A carrier's mass is the harmonic mean over directions.", "The distance to the next band is the least at one k-point, among the states within 0.1 eV of the edge.", "Spin–orbit coupling splits a degenerate valence top, and can make the holes' density-of-states mass lighter.", "The remaining notes are on the crystal's structure and ground state.", "r²SCAN+rVV10 puts Cu's and Ag's filled d levels too high, so such a compound's gap is typically 0.6 to 1.1 eV too narrow, and can close."], "structure": {"cell": {"a": 4.633, "c": 40.244}, "sites": [["Ag", "6c", 0, 0, 0.1902], ["Ba", "6c", 0, 0, 0.4096], ["Se", "6c", 0, 0, 0.1225], ["Br", "6c", 0, 0, 0.2991]], "relaxed_in": "r²SCAN+rVV10", "starting_structure": "a calculated one from the Alexandria database"}, "values": {"electron_mass_mₑ": 0.35, "electron_masses_by_direction_mₑ": {"in the ab plane": 0.29, "along c": 0.6}, "electron_density_of_states_mass_mₑ": 0.35, "effective_density_of_conduction_states_at_300_K_per_cm3": 5.1e+18, "conduction_bottom_at": "Γ", "distance_to_the_next_conduction_band_eV": 0.42, "hole_mass_mₑ": 2.2, "hole_masses_by_direction_mₑ": {"in the ab plane": 1.6, "along c": 16}, "hole_density_of_states_mass_mₑ": 4.6, "effective_density_of_valence_states_at_300_K_per_cm3": 2.5e+20, "valence_top_at": "Γ", "distance_to_the_next_valence_band_eV": 0.0}, "ground_state": {"method": "r²SCAN+rVV10", "program": "dft", "energy_above_hull_meV_per_atom": 84, "magnetic_order": "none"}, "notes_on_the_results": {"notes": ["Three bands meet at the valence top, to within 5 meV."]}, "run_times": {"this_property": ["r²SCAN+rVV10 single point with band energies, 2 runs (8 atoms, 49 k-points): 12 s (bands at 27 k-points) and 14 s (bands at 40 k-points) on 4 vCPUs (Intel Xeon).", "r²SCAN+rVV10 single point with band energies, 4 runs (8 atoms, 49 k-points): from 8 s (bands at 75 k-points) to 17 s (bands at 320 k-points) on 16 vCPUs (Intel Xeon), summing to 49 s.", "BoltzTraP2, band interpolation and Boltzmann transport (8 atoms, 7 bands, 240 irreducible k-points): 11 s on 4 vCPUs (AMD EPYC).", "Together these used 16 vCPU-minutes."]}}